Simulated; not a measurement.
{"formula": "NaLiThS3", "space_group": "P2_1/m", "property": "refractive index and optical absorption", "method": {"name": "r²SCAN by independent particles, moved to HSE06's gap, without excitons, local fields, phonons or spin–orbit coupling", "program": "dft", "known_error": "In our tests on 54 crystals with direct gaps over 1.2 eV, it missed the refractive index measured below the gap by 3% on average, while Abbe numbers were about a quarter too high, and absorption near the edge was often only half the measured."}, "notes": ["The onsets share the error of HSE06's gap. In our tests on 150 semiconductors to which it gave 1 to 4 eV, HSE06 missed the measured gap by 0.3 eV on average, and was up to about 1 eV too narrow in ionic ones.", "The remaining notes are on the crystal's structure and ground state.", "The gap in r²SCAN is typically 20 to 30% too narrow, by our tests."], "caution": "The crystal's structure or ground state is in some doubt; see the notes after the results.", "values": {"refractive_index_at_long_wavelengths": 2.24, "electronic_permittivity": 5.01, "refractive_index_at_589_nm": 2.35, "refractive_index_at_589_nm_by_polarisation": {"at 37° from a": 2.26, "at 38° from c": 2.38, "along b": 2.4}, "birefringence_at_long_wavelengths": 0.12, "birefringence_at_589_nm": 0.14, "abbe_number": 15, "onset_of_direct_absorption_at_1_per_μm_eV": 3.62, "onset_above_band_gap_eV": 0.35, "onset_of_direct_absorption_at_10_per_μm_eV": 4.06, "direct_absorption_at_589_nm_per_μm": 0, "efficiency_of_an_ideal_solar_cell_0.5_μm_thick_by_direct_absorption_percent": 0.8}, "structure": {"cell": {"a": 6.984, "b": 4.144, "c": 9.566, "beta": 91.3}, "sites": [["Na", "2e", 0.0857, 0.25, 0.1798], ["Li", "2e", 0.8083, 0.25, 0.4811], ["Th", "2e", 0.4071, 0.25, 0.8076], ["S", "2e", 0.0803, 0.25, 0.6591], ["S", "2e", 0.4362, 0.25, 0.3364], ["S", "2e", 0.7261, 0.25, 0.009]], "relaxed_in": "r²SCAN", "starting_structure": "a calculated one from the Alexandria database"}, "ground_state": {"method": "r²SCAN", "program": "dft", "energy_above_hull_meV_per_atom": 47, "magnetic_order": "none"}, "notes_on_the_results": {"notes": ["Every transition is moved up by 0.49 eV, which makes the least direct gap 3.28 eV, as in HSE06. That is also its band gap.", "The transition across r²SCAN's least direct gap, at Γ, is forbidden or nearly so: its Kane energy 2|p|²/m is under 0.01 eV. The first transition at that point whose mean Kane energy is 1 eV or more lies 0.88 eV higher.", "Direct absorption that is under 1 per μm, but can still matter in a thick piece, begins at the least direct gap of 3.28 eV.", "Some polarisation reaches 1 per μm at 3.57 eV, and at 3.85 eV all of them do, a spread of 0.28 eV. The first polarisation lies at 37° from c and the last at 29° from a, 81° apart.", "Up to 10 eV, the mean ε₂, smoothed by 0.1 eV, has peaks of 7.3 at 5.4 eV and 6.8 at 8.2 eV.", "The remaining notes are on the crystal's structure and ground state.", "The crystal's relaxation moved far from the starting structure."]}, "run_times": {"this_property": ["HSE06 single point with band energies (12 atoms, 36 k-points, bands at 4 k-points): 18 s on 16 vCPUs (Intel Xeon).", "r²SCAN single point with independent-particle optics (12 atoms, 60 k-points, 30-point k-mesh for the optics, 118 bands, k·p interpolation between the k-points): 62 s on 4 vCPUs (Intel Xeon).", "r²SCAN single point with independent-particle optics (12 atoms, 60 k-points, 1 k-point for the optics, 48 empty bands): 18 s on 4 vCPUs (Intel Xeon).", "Together these used 10 vCPU-minutes."]}}